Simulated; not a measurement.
{"series": "Core levels after adsorption of N2H4 on the metals, nitrides and oxides that meet in selective deposition", "what_changes": "the surface", "about": "These values are gathered from the members' own records, and the series may have further members that aren't given here. A pair of members is compared in the methods that have both. The methods disagree on it if two put it in opposite orders, each by more than any stated margin, and it's otherwise too close to tell if one is within that margin. Signs are counted likewise. A percentage is null where the mean size is within the margin. Agreement between methods doesn't show that they're right.", "quantities": [{"quantity": "N 1s binding energy from the Fermi level, in eV", "methods_and_checks": ["Plane-wave PAW DFT in VASP 6.6.1, as the difference of total energies with and without a core hole, corrected on a surface for the hole's periodic images. Each functional takes the same structure, which r²SCAN+rVV10 in our DFT code relaxed, mostly from a learned potential's proposal. Each element's binding energies are tied to one measured line, so the functionals' agreement on their size shows little, and it's their changes between members that test them. The runs have a frozen core, and on our test molecules r²SCAN's 2p shifts of Al, Si, P and S were on average 6 to 7% larger than all-electron PySCF's, by up to 0.6 eV, and some metals' were off by as large a share or more. A small shift whose initial- and final-state parts nearly cancel can be off by a larger one. A member with unlike atoms of an element gives the sort that its note names. Unless the quantity names an element, that atom can be of another element from one member to the next, as the one that binds comes first. Outside metals each face has its own zero, its vacuum level, so a change of binding energy between faces includes that of their potentials, and spectra wouldn't show it as it stands. Members can differ in their site and coverage, and their own records have the known errors."], "members": [{"member": "bare Cu(111)", "note": "1s of N in N2H4, bonded to 2 H and N, and to Cu of the surface", "r²SCAN": 400.97, "RPBE": 400.89, "PBEsol": 400.91}, {"member": "bare Ru(0001)", "note": "1s of N in N2H4, bonded to 2 H and N, and to Ru of the surface", "r²SCAN": 401.05, "RPBE": 400.97, "PBEsol": 401.01}, {"member": "Ru(0001), with a quarter layer of O in hcp hollows (2×2)", "note": "1s of N in N2H4, bonded to 2 H and N, and to Ru of the surface", "r²SCAN": 400.41, "RPBE": 400.45, "PBEsol": 400.43}, {"member": "bare Mo(110)", "note": "1s of N in N2H4, bonded to 2 H and N, and to Mo of the surface", "r²SCAN": 401.17, "RPBE": 401.08, "PBEsol": 401.13}, {"member": "Mo(110), with half a layer of O in threefold hollows (2×1)", "note": "1s of N in N2H4, bonded to 2 H and N, and to Mo of the surface", "r²SCAN": 401.23, "RPBE": 401.15, "PBEsol": 401.18}, {"member": "bare W(110)", "note": "1s of N in N2H4, bonded to 2 H and N, and to W of the surface; its sort is unchecked against measurements", "r²SCAN": 401.26, "RPBE": 401.19, "PBEsol": 401.23}, {"member": "bare TiN(100)", "note": "1s of N in N2H4, bonded to 2 H and N, and to Ti of the surface; its sort is unchecked against measurements", "r²SCAN": 401.61, "RPBE": 401.44, "PBEsol": 401.51}], "agreement": {"margin": 0.1, "all methods": {"on_each_member's_sign": {"agree": 7, "disagree": 0}, "on_each_pair's_order": {"agree": 17, "disagree": 0, "too_close_to_tell": 4}}, "RPBE against r²SCAN": {"on_each_member's_sign": {"agree": 7, "disagree": 0}, "on_each_pair's_order": {"agree": 17, "disagree": 0, "too_close_to_tell": 4}, "mean_difference": -0.0757, "mean_absolute_difference_as_percent_of_the_mean_size": 0.0, "mean_absolute_difference_in_changes_between_members_as_percent_of_their_mean_size": 15.4}, "PBEsol against r²SCAN": {"on_each_member's_sign": {"agree": 7, "disagree": 0}, "on_each_pair's_order": {"agree": 17, "disagree": 0, "too_close_to_tell": 4}, "mean_difference": -0.0429, "mean_absolute_difference_as_percent_of_the_mean_size": 0.0, "mean_absolute_difference_in_changes_between_members_as_percent_of_their_mean_size": 9.9}}}, {"quantity": "shift from free N2H4's N bonded to 2 H and N, in eV", "methods_and_checks": ["Plane-wave PAW DFT in VASP 6.6.1, as the difference of total energies with and without a core hole, corrected on a surface for the hole's periodic images. Each functional takes the same structure, which r²SCAN+rVV10 in our DFT code relaxed, mostly from a learned potential's proposal. Each element's binding energies are tied to one measured line, so the functionals' agreement on their size shows little, and it's their changes between members that test them. The runs have a frozen core, and on our test molecules r²SCAN's 2p shifts of Al, Si, P and S were on average 6 to 7% larger than all-electron PySCF's, by up to 0.6 eV, and some metals' were off by as large a share or more. A small shift whose initial- and final-state parts nearly cancel can be off by a larger one. A member with unlike atoms of an element gives the sort that its note names. Unless the quantity names an element, that atom can be of another element from one member to the next, as the one that binds comes first. Outside metals each face has its own zero, its vacuum level, so a change of binding energy between faces includes that of their potentials, and spectra wouldn't show it as it stands. Members can differ in their site and coverage, and their own records have the known errors."], "members": [{"member": "bare Cu(111)", "note": "1s of N in N2H4, bonded to 2 H and N, and to Cu of the surface; counted from free N2H4's N bonded to 2 H and N", "r²SCAN": -0.14, "RPBE": -0.43, "PBEsol": -0.17}, {"member": "bare Ru(0001)", "note": "1s of N in N2H4, bonded to 2 H and N, and to Ru of the surface; counted from free N2H4's N bonded to 2 H and N", "r²SCAN": 0.14, "RPBE": -0.09, "PBEsol": 0.18}, {"member": "Ru(0001), with a quarter layer of O in hcp hollows (2×2)", "note": "1s of N in N2H4, bonded to 2 H and N, and to Ru of the surface; counted from free N2H4's N bonded to 2 H and N", "r²SCAN": -0.34, "RPBE": -0.46, "PBEsol": -0.27}, {"member": "bare Mo(110)", "note": "1s of N in N2H4, bonded to 2 H and N, and to Mo of the surface; counted from free N2H4's N bonded to 2 H and N", "r²SCAN": -0.15, "RPBE": -0.4, "PBEsol": -0.14}, {"member": "Mo(110), with half a layer of O in threefold hollows (2×1)", "note": "1s of N in N2H4, bonded to 2 H and N, and to Mo of the surface; counted from free N2H4's N bonded to 2 H and N", "r²SCAN": 0.36, "RPBE": 0.13, "PBEsol": 0.33}, {"member": "bare W(110)", "note": "1s of N in N2H4, bonded to 2 H and N, and to W of the surface; counted from free N2H4's N bonded to 2 H and N; its sort is unchecked against measurements", "r²SCAN": 0.22, "RPBE": -0.06, "PBEsol": 0.15}, {"member": "bare TiN(100)", "note": "1s of N in N2H4, bonded to 2 H and N, and to Ti of the surface; counted from free N2H4's N bonded to 2 H and N; its sort is unchecked against measurements", "r²SCAN": -1.64, "RPBE": -1.86, "PBEsol": -1.59}, {"member": "hydroxylated monoclinic HfO₂(-111), with 2.3 terminal OH and 2.3 bridging OH per nm²", "note": "1s of N in N2H4, bonded to 2 H and N, and to Hf of the surface; counted from free N2H4's N bonded to 2 H and N; its sort is unchecked against measurements", "r²SCAN": -0.33, "HSE06": -0.3, "PBEsol": -0.4}, {"member": "amorphous SiO₂ with 4.1 OH per nm²", "note": "1s of N in N2H4 (which has no bond to the surface), bonded to 2 H and N; counted from free N2H4's N bonded to 2 H and N; its sort is unchecked against measurements", "r²SCAN": 1.07, "HSE06": 1.07, "PBEsol": 1.03}, {"member": "α-cristobalite SiO₂(101) with 4.9 single silanols per nm²", "note": "1s of N in N2H4 (which has no bond to the surface), bonded to 2 H and N; counted from free N2H4's N bonded to 2 H and N; its sort is unchecked against measurements", "r²SCAN": 0.78, "HSE06": 0.77, "PBEsol": 0.75}, {"member": "α-cristobalite SiO₂(101) with 2.4 OSiMe₃ and 2.4 OH per nm²", "note": "1s of N in N2H4 (which has no bond to the surface), bonded to 2 H and N; the mean of 1 at -1.29 and 1 at -0.96 in r²SCAN; counted from free N2H4's N bonded to 2 H and N; its sort is unchecked against measurements", "r²SCAN": -1.13, "HSE06": -1.14, "PBEsol": -1.2}], "agreement": {"margin": 0.1, "all methods": {"on_each_member's_sign": {"agree": 9, "disagree": 0, "too_close_to_tell": 2}, "on_each_pair's_order": {"agree": 50, "disagree": 0, "too_close_to_tell": 5}}, "PBEsol against r²SCAN": {"on_each_member's_sign": {"agree": 11, "disagree": 0}, "on_each_pair's_order": {"agree": 51, "disagree": 0, "too_close_to_tell": 4}, "mean_difference": -0.0155, "mean_absolute_difference_as_percent_of_the_mean_size": 8.1, "mean_absolute_difference_in_changes_between_members_as_percent_of_their_mean_size": 6.5}, "RPBE against r²SCAN": {"on_each_member's_sign": {"agree": 5, "disagree": 0, "too_close_to_tell": 2}, "on_each_pair's_order": {"agree": 17, "disagree": 0, "too_close_to_tell": 4}, "mean_difference": -0.231, "mean_absolute_difference_as_percent_of_the_mean_size": 54.2, "mean_absolute_difference_in_changes_between_members_as_percent_of_their_mean_size": 8.8}, "HSE06 against r²SCAN": {"on_each_member's_sign": {"agree": 4, "disagree": 0}, "on_each_pair's_order": {"agree": 6, "disagree": 0}, "mean_difference": 0.0025, "mean_absolute_difference_as_percent_of_the_mean_size": 1.5, "mean_absolute_difference_in_changes_between_members_as_percent_of_their_mean_size": 1.7}}}, {"quantity": "shift from the substrate's own line, of a surface atom that the species has changed, in eV", "methods_and_checks": ["Plane-wave PAW DFT in VASP 6.6.1, as the difference of total energies with and without a core hole, corrected on a surface for the hole's periodic images. Each functional takes the same structure, which r²SCAN+rVV10 in our DFT code relaxed, mostly from a learned potential's proposal. Each element's binding energies are tied to one measured line, so the functionals' agreement on their size shows little, and it's their changes between members that test them. The runs have a frozen core, and on our test molecules r²SCAN's 2p shifts of Al, Si, P and S were on average 6 to 7% larger than all-electron PySCF's, by up to 0.6 eV, and some metals' were off by as large a share or more. A small shift whose initial- and final-state parts nearly cancel can be off by a larger one. A member with unlike atoms of an element gives the sort that its note names. Unless the quantity names an element, that atom can be of another element from one member to the next, as the one that binds comes first. Outside metals each face has its own zero, its vacuum level, so a change of binding energy between faces includes that of their potentials, and spectra wouldn't show it as it stands. Members can differ in their site and coverage, and their own records have the known errors."], "members": [{"member": "bare Cu(111)", "note": "2p3/2 of surface Cu bonded to 9 Cu, and to N of the species", "r²SCAN": -0.27, "RPBE": -0.27, "PBEsol": -0.26}, {"member": "bare Ru(0001)", "note": "3d5/2 of surface Ru bonded to 9 Ru, and to N of the species", "r²SCAN": -0.17, "RPBE": -0.17, "PBEsol": -0.14}, {"member": "Ru(0001), with a quarter layer of O in hcp hollows (2×2)", "note": "3d5/2 of surface Ru bonded to 9 Ru, and to N of the species", "r²SCAN": -0.29, "RPBE": -0.27, "PBEsol": -0.25}, {"member": "bare Mo(110)", "note": "3d5/2 of surface Mo bonded to 10 Mo, and to N of the species", "r²SCAN": -0.11, "RPBE": -0.14, "PBEsol": -0.13}, {"member": "Mo(110), with half a layer of O in threefold hollows (2×1)", "note": "3d5/2 of surface Mo bonded to O and 10 Mo, and to N of the species", "r²SCAN": 0.13, "RPBE": 0.1, "PBEsol": 0.1}, {"member": "bare W(110)", "note": "4f7/2 of surface W bonded to 10 W, and to N of the species; its sort is unchecked against measurements", "r²SCAN": -0.14, "RPBE": -0.13, "PBEsol": -0.12}, {"member": "bare TiN(100)", "note": "2p3/2 of surface Ti bonded to 5 N, and to N of the species; its own record has a doubt; its sort is unchecked against measurements. With a hole in every cell the work function is under 2 eV, so the species probably draws too many electrons.", "r²SCAN": 0.13, "RPBE": 0.1, "PBEsol": 0.1}, {"member": "hydroxylated monoclinic HfO₂(-111), with 2.3 terminal OH and 2.3 bridging OH per nm²", "note": "4f7/2 of surface Hf bonded to 6 O, and to N of the species; its sort is unchecked against measurements", "r²SCAN": 0.06, "HSE06": 0.07, "PBEsol": 0.06}], "agreement": {"margin": 0.1, "all methods": {"on_each_member's_sign": {"agree": 5, "disagree": 0, "too_close_to_tell": 3}, "on_each_pair's_order": {"agree": 19, "disagree": 0, "too_close_to_tell": 9}}, "PBEsol against r²SCAN": {"on_each_member's_sign": {"agree": 5, "disagree": 0, "too_close_to_tell": 3}, "on_each_pair's_order": {"agree": 20, "disagree": 0, "too_close_to_tell": 8}, "mean_difference": 0.0025, "mean_absolute_difference_as_percent_of_the_mean_size": 13.8, "mean_absolute_difference_in_changes_between_members_as_percent_of_their_mean_size": 16.3}, "RPBE against r²SCAN": {"on_each_member's_sign": {"agree": 5, "disagree": 0, "too_close_to_tell": 2}, "on_each_pair's_order": {"agree": 14, "disagree": 0, "too_close_to_tell": 7}, "mean_difference": -0.00857, "mean_absolute_difference_as_percent_of_the_mean_size": 9.7, "mean_absolute_difference_in_changes_between_members_as_percent_of_their_mean_size": 12.3}}}, {"quantity": "N 1s binding energy from the clean face's vacuum level, in eV", "methods_and_checks": ["Plane-wave PAW DFT in VASP 6.6.1, as the difference of total energies with and without a core hole, corrected on a surface for the hole's periodic images. Each functional takes the same structure, which r²SCAN+rVV10 in our DFT code relaxed, mostly from a learned potential's proposal. Each element's binding energies are tied to one measured line, so the functionals' agreement on their size shows little, and it's their changes between members that test them. The runs have a frozen core, and on our test molecules r²SCAN's 2p shifts of Al, Si, P and S were on average 6 to 7% larger than all-electron PySCF's, by up to 0.6 eV, and some metals' were off by as large a share or more. A small shift whose initial- and final-state parts nearly cancel can be off by a larger one. A member with unlike atoms of an element gives the sort that its note names. Unless the quantity names an element, that atom can be of another element from one member to the next, as the one that binds comes first. Outside metals each face has its own zero, its vacuum level, so a change of binding energy between faces includes that of their potentials, and spectra wouldn't show it as it stands. Members can differ in their site and coverage, and their own records have the known errors."], "members": [{"member": "hydroxylated monoclinic HfO₂(-111), with 2.3 terminal OH and 2.3 bridging OH per nm²", "note": "1s of N in N2H4, bonded to 2 H and N, and to Hf of the surface; its sort is unchecked against measurements", "r²SCAN": 405.63, "HSE06": 405.7, "PBEsol": 405.6}, {"member": "amorphous SiO₂ with 4.1 OH per nm²", "note": "1s of N in N2H4 (which has no bond to the surface), bonded to 2 H and N; its sort is unchecked against measurements", "r²SCAN": 407.03, "HSE06": 407.06, "PBEsol": 407.03}, {"member": "α-cristobalite SiO₂(101) with 4.9 single silanols per nm²", "note": "1s of N in N2H4 (which has no bond to the surface), bonded to 2 H and N; its sort is unchecked against measurements", "r²SCAN": 406.74, "HSE06": 406.77, "PBEsol": 406.75}, {"member": "α-cristobalite SiO₂(101) with 2.4 OSiMe₃ and 2.4 OH per nm²", "note": "1s of N in N2H4 (which has no bond to the surface), bonded to 2 H and N; the mean of 1 at 404.66 and 1 at 405.00 in r²SCAN; its sort is unchecked against measurements", "r²SCAN": 404.83, "HSE06": 404.86, "PBEsol": 404.8}], "agreement": {"margin": 0.1, "all methods": {"on_each_member's_sign": {"agree": 4, "disagree": 0}, "on_each_pair's_order": {"agree": 6, "disagree": 0}}, "HSE06 against r²SCAN": {"on_each_member's_sign": {"agree": 4, "disagree": 0}, "on_each_pair's_order": {"agree": 6, "disagree": 0}, "mean_difference": 0.04, "mean_absolute_difference_as_percent_of_the_mean_size": 0.0, "mean_absolute_difference_in_changes_between_members_as_percent_of_their_mean_size": 1.6}, "PBEsol against r²SCAN": {"on_each_member's_sign": {"agree": 4, "disagree": 0}, "on_each_pair's_order": {"agree": 6, "disagree": 0}, "mean_difference": -0.0125, "mean_absolute_difference_as_percent_of_the_mean_size": 0.0, "mean_absolute_difference_in_changes_between_members_as_percent_of_their_mean_size": 1.9}}}]}